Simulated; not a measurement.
{"formula": "C5H9Cl2O3V", "space_group": "C2/c", "property": "electric field gradients and quadrupole couplings", "method": {"name": "r²SCAN+rVV10", "program": "dft", "known_error": "In our tests on 74 crystals, 83 quadrupole couplings of various elements lay typically 10% from the measured ones, and within 25% four times in five, though small ones can be far off."}, "notes": ["The gradients are for atoms at rest. Vzz is the tensor's principal value of largest size. A coupling is the size of eQVzz/h, for the isotope's tabulated quadrupole moment Q (Stone, IAEA, INDC(NDS)-0833, 2021). A site's number counts its element's sites in the structure's order.", "Our tests had no ²H. Where water or a CH₃, NH₃ or NH₄ group turns, a measured coupling is an average, and can be far smaller.", "The remaining notes are on the crystal's structure and ground state.", "In a crystal of molecules, the gap in r²SCAN+rVV10 was typically 35 to 45% narrower than by G₀W₀ in our tests."], "caution": "Some of these results are doubtful; see the notes after them.", "structure": {"cell": {"a": 19.335, "b": 7.386, "c": 12.89, "beta": 116.78}, "sites": [["V", "8f", 0.1089, 0.0039, 0.0817], ["H", "8f", 0.0196, 0.4923, 0.1127], ["H", "8f", 0.071, 0.1459, 0.3057], ["H", "8f", 0.0891, 0.4508, 0.0602], ["H", "8f", 0.0808, 0.4611, 0.3519], ["H", "8f", 0.131, 0.3347, 0.7525], ["H", "8f", 0.1959, 0.5008, 0.7503], ["H", "8f", 0.1807, 0.4133, 0.4227], ["H", "8f", 0.2042, 0.0439, 0.4013], ["H", "8f", 0.2316, 0.1954, 0.3176], ["C", "8f", 0.0772, 0.4388, 0.1348], ["C", "8f", 0.1122, 0.2218, 0.2865], ["C", "8f", 0.1387, 0.4793, 0.7454], ["C", "8f", 0.1294, 0.4108, 0.3387], ["C", "8f", 0.1847, 0.1101, 0.3168], ["O", "8f", 0.0773, 0.2471, 0.1609], ["O", "8f", 0.1248, 0.1797, 0.534], ["O", "8f", 0.1694, 0.0256, 0.7318], ["Cl", "8f", 0.0037, 0.117, 0.9024], ["Cl", "8f", 0.1843, 0.1955, 0.0455]], "relaxed_in": "r²SCAN+rVV10", "starting_structure": "a measured one from the Crystallography Open Database"}, "values": {"sites": {"V": {"Vzz_1e21_V_per_m2": -6.36, "asymmetry": 0.99, "isotope": "51V", "quadrupole_coupling_size_MHz": 8.0, "highest_NQR_line_MHz": 1.53}, "H1": {"Vzz_1e21_V_per_m2": 2.72, "asymmetry": 0.06, "isotope": "2H", "quadrupole_coupling_size_MHz": 0.188, "highest_NQR_line_MHz": 0.144}, "H2": {"Vzz_1e21_V_per_m2": 2.64, "asymmetry": 0.05, "isotope": "2H", "quadrupole_coupling_size_MHz": 0.183, "highest_NQR_line_MHz": 0.139}, "H3": {"Vzz_1e21_V_per_m2": 2.75, "asymmetry": 0.06, "isotope": "2H", "quadrupole_coupling_size_MHz": 0.19, "highest_NQR_line_MHz": 0.145}, "H4": {"Vzz_1e21_V_per_m2": 2.79, "asymmetry": 0.01, "isotope": "2H", "quadrupole_coupling_size_MHz": 0.193, "highest_NQR_line_MHz": 0.145}, "H5": {"Vzz_1e21_V_per_m2": 2.8, "asymmetry": 0.01, "isotope": "2H", "quadrupole_coupling_size_MHz": 0.194, "highest_NQR_line_MHz": 0.146}, "H6": {"Vzz_1e21_V_per_m2": 2.74, "asymmetry": 0.02, "isotope": "2H", "quadrupole_coupling_size_MHz": 0.189, "highest_NQR_line_MHz": 0.143}, "H7": {"Vzz_1e21_V_per_m2": 2.82, "asymmetry": 0.02, "isotope": "2H", "quadrupole_coupling_size_MHz": 0.195, "highest_NQR_line_MHz": 0.147}, "H8": {"Vzz_1e21_V_per_m2": 2.63, "asymmetry": 0.06, "isotope": "2H", "quadrupole_coupling_size_MHz": 0.182, "highest_NQR_line_MHz": 0.139}, "H9": {"Vzz_1e21_V_per_m2": 2.56, "asymmetry": 0.08, "isotope": "2H", "quadrupole_coupling_size_MHz": 0.177, "highest_NQR_line_MHz": 0.136}, "C1": {"Vzz_1e21_V_per_m2": 4.94, "asymmetry": 0.1}, "C2": {"Vzz_1e21_V_per_m2": 4.46, "asymmetry": 0.2}, "C3": {"Vzz_1e21_V_per_m2": 0.94, "asymmetry": 0.82}, "C4": {"Vzz_1e21_V_per_m2": 0.85, "asymmetry": 0.56}, "C5": {"Vzz_1e21_V_per_m2": 4.33, "asymmetry": 0.19}, "O1": {"Vzz_1e21_V_per_m2": -18.5, "asymmetry": 0.8, "isotope": "17O", "quadrupole_coupling_size_MHz": 11.5, "highest_NQR_line_MHz": 3.14}, "O2": {"Vzz_1e21_V_per_m2": -3.57, "asymmetry": 0.7, "isotope": "17O", "quadrupole_coupling_size_MHz": 2.21, "highest_NQR_line_MHz": 0.613}, "O3": {"Vzz_1e21_V_per_m2": 11.2, "asymmetry": 0.51, "isotope": "17O", "quadrupole_coupling_size_MHz": 6.93, "highest_NQR_line_MHz": 1.99}, "Cl1": {"Vzz_1e21_V_per_m2": -12.6, "asymmetry": 0.42, "Vzz_axis": "at 87° to its shortest bond (to V)", "isotope": "35Cl", "quadrupole_coupling_size_MHz": 24.9, "highest_NQR_line_MHz": 12.8}, "Cl2": {"Vzz_1e21_V_per_m2": 12.5, "asymmetry": 0.35, "Vzz_axis": "towards a neighbouring V", "isotope": "35Cl", "quadrupole_coupling_size_MHz": 24.6, "highest_NQR_line_MHz": 12.6}}}, "ground_state": {"method": "r²SCAN+rVV10", "program": "dft", "energy_above_hull_meV_per_atom": 169, "magnetic_order": "none"}, "notes_on_the_results": {"notes": ["By Löwdin's projections, Cl1's p orbital along the axis of Vzz holds 1.94 electrons, and the two across it 1.75 each on average; Cl2's p orbital along the axis of Vzz holds 1.65 electrons, and the two across it 1.88 each on average. These counts move charge from anions to cations, so they compare only between sites with like neighbours, and to about 0.03 electron. In our tests such counts followed large changes of a gradient, but not always those of about 10%.", "Where the asymmetry is near 1, Vzz's sign and axis say little.", "The remaining notes are on the crystal's structure and ground state.", "Its volume ends 5% smaller than in the measured structure from which it began. The calculation leaves out thermal and zero-point expansion."]}, "run_times": {"this_property": ["r²SCAN+rVV10 single point with electric field gradients (80 atoms, 60 k-points): 55 s on 16 vCPUs (Intel Xeon).", "r²SCAN+rVV10 single point (80 atoms, 60 k-points): 87 s on 16 vCPUs (Intel Xeon).", "Together these used 38 vCPU-minutes."]}}